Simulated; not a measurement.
{"formula": "Cu2ZnGeS4", "space_group": "I-42m", "property": "pair of antisites", "of": {"defect": "Cu and Zn on each other's sites", "charge": 0}, "method": {"name": "r²SCAN supercell, relaxed in a fixed cell", "program": "dft", "known_error": "It wasn't checked against measurement; in seven tests a larger cell changed it by up to 0.34 eV, and may change it by more where the two atoms aren't neighbours or leave their sites."}, "notes": ["Two nearby atoms of unlike elements, from among Cu, Ge and Zn, were exchanged in a supercell of 64 atoms that repeats every 10.6 Å, and all atoms were relaxed in the fixed cell.", "Only the neutral defect was calculated, though in a crystal with a gap a charged one may cost less.", "The remaining notes are on the crystal's structure and ground state.", "r²SCAN puts Cu's and Ag's filled d levels too high, so such a compound's gap is typically 0.6 to 1.1 eV too narrow, and can close."], "values": {"energy_to_exchange_two_nearby_atoms_eV": 0.2}, "structure": {"cell": {"a": 5.28, "c": 10.626}, "sites": [["Cu", "4d", 0, 0.5, 0.25], ["Zn", "2a", 0, 0, 0], ["Ge", "2b", 0, 0, 0.5], ["S", "8i", 0.2422, 0.2422, 0.373]], "relaxed_in": "r²SCAN", "starting_structure": "a calculated one from the Materials Project"}, "ground_state": {"method": "r²SCAN", "program": "dft", "energy_above_hull_meV_per_atom": 0, "magnetic_order": "none"}, "notes_on_the_results": {"notes": ["The cheapest pair is Cu–Zn (3.75 Å), whose exchange takes 0.20 eV.", "The mean distance to the atoms that were nearest to each site goes from 2.28 to 2.33 Å with Zn on Cu's site and from 2.35 to 2.30 Å with Cu on Zn's site.", "The crystal's gap in r²SCAN is 0.78 eV, and the swap leaves no level deep in it, and no free electrons or holes.", "A learned potential (PET-OMat) gave DFT its first guess, and found no other low minimum by pushing the atoms around this pair, leaving aside any in which it goes back. Further pairs were relaxed only with that potential, which puts Ge–Zn (3.73 Å) and Cu–Ge (3.75 Å) higher, though it can misrank them."]}, "run_times": {"this_property": ["The learned potential PET-OMat, relaxations of a supercell with an antisite pair (64 atoms, 3 defect positions): 28 s on 16 vCPUs (Intel Xeon).", "r²SCAN relaxation in a fixed cell, 2 runs (64 atoms, 16 k-points): 4.6 min (4 steps) and 5.5 min (3 steps) on 16 vCPUs (AMD EPYC).", "r²SCAN single point, 3 runs (64 atoms): from 2.1 min (32 k-points) to 4.4 min (16 k-points, spin-polarised) on 16 vCPUs (AMD EPYC), summing to 11 min.", "r²SCAN single point (8 atoms, 128 k-points): 10 s on 4 vCPUs (Intel Xeon).", "Together these used 5.7 vCPU-hours.", "Its runs, timed or not, include those on the perfect crystal."]}}